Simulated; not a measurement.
{"material": "amorphous Zr₆₃N₁₆Si₁₅Ni₆", "family": "amorphous metals", "design": {"base": "Zr", "second": "Si", "second_percent": 15, "third": "Ni", "third_percent": 6, "fourth": "N", "fourth_percent": 16}, "nominal_atomic_percent": {"N": 16.0, "Ni": 6.0, "Si": 15.0, "Zr": 63.0}, "method": "The learned potential PET-MAD-S 1.6 cooled 6 melts of about 100 atoms (starting temperature 3400 to 3700 K) at 74 to 82 K/ps, with its pressure corrected to DFT's, to 45% of their starting temperature, and then to 300 K in a few ps. r²SCAN then relaxed each glass's atoms and volume at 0 K. Where there is nitrogen, springs keep its atoms from pairing while a cell is hot, so a real melt might lose that nitrogen as gas. So fast a quench leaves more disorder than a real glass has, and the composition may really crystallise or unmix. VASP then calculated the cells in r²SCAN at one k-point, without spin. A cell counts as relaxed if no force is over 0.15 eV/Å. For the moduli, our DFT code relaxed the atoms of each cell further, to a tolerance of 0.01 eV/Å, in r²SCAN at one k-point, at VASP's volume and with spin treated as in VASP. In the cells that gave moduli, no atom moved by more than 0.07 Å. Our DFT code then relaxed the atoms again under each of six strains, at ±1%. A cell gives no moduli if an atom then moves by over 0.15 Å. The cells that stay elastic may be stiffer than the others. A standard error from two or three cells can be far too small. One k-point is coarse for a metal, so a finer mesh could move the moduli either way. The moduli are Voigt's averages, an upper bound. Neighbours are counted within the mean of their solid-angle shells (but within 0.4 Å of the sum of their covalent radii for a pair with N), and their means are over the atoms. The mean bond length averages each kind of bond's median. In the list of neighbours alone, the pairs of Zr with any metal are instead counted up to the first minimum in each pair's radial distribution function, pooled over our metallic glasses: 3.74 Å for Ni–Zr and 4.18 Å for Zr–Zr. Those minima are broad, and cutoffs that were 0.1 Å shorter would lower the count around Zr by 2%. The longest of those pairs needn't touch. Of the pairs that lie beyond the solid-angle shells, 19% are of two metal atoms that are bonded to the same N atom, and so are second neighbours, as in a nitride. The solid-angle shells leave out a large atom's furthest neighbours, so the mean coordination number is under this list's average of 12.4, and the mean bond length is shorter than it would be over this list's pairs. Counts up to those minima weren't in the check against measurements. The formation energy is from the elements' crystals and molecules, whose runs had their own cutoff and k-meshes, with no correction.", "check_against_measurements": {"summary": "Against measurements on amorphous metals, this method's mean error, and its root-mean-square error in a change, were: density 3% high and 9% (31 cases); Young's modulus 9% low and 17% (58 cases, and 2 with no value). Over amorphous materials of all sorts, they were 1% high and 2% for 50 bond lengths, and 1% high and 13% for 53 coordination numbers. No formation energy or thermal conductivity was compared. Magnetisations were compared almost only for alloys rich in Fe, Co and Ni. The spins start parallel, so a dilute alloy can keep a moment here and really be no ferromagnet, as Co₄₅Y₅₅ did, with 0.12 T. Moduli for which DFT relaxed the atoms under strain, as here, weren't compared with measurements. In those that were, a learned potential proposed how the atoms shift, which relaxes them less fully, and so gives stiffer values. So this record's method is probably further below measured moduli, on average, than that comparison shows.", "properties": {"density": {"bar": "missed, with an error in a change of 9%, against a bar of 5.5% and 80% for predicting no change", "least_change_taken_as_resolved": "10%"}, "Young's modulus": {"bar": "unchecked", "least_change_taken_as_resolved": "22%"}}}, "density_g_per_cm3": {"mean": 6.254, "standard_error": 0.014, "cells": 6}, "youngs_modulus_gpa": {"mean": 109.996, "standard_error": 5.397, "cells": 3}, "mean_coordination": {"mean": 11.183, "standard_error": 0.062, "cells": 6}, "mean_bond_length_angstrom": {"mean": 2.941, "standard_error": 0.004, "cells": 6}, "formation_energy_ev_per_atom": {"mean": -0.807, "standard_error": 0.007, "cells": 6}, "reuss_lower_bound_on_youngs_modulus_gpa": 94.299, "neighbours": {"N": {"Zr": {"number": 5.854, "median_distance_angstrom": 2.274}}, "Ni": {"N": {"number": 0.028, "median_distance_angstrom": 2.102}, "Ni": {"number": 0.278, "median_distance_angstrom": 2.597}, "Si": {"number": 1.417, "median_distance_angstrom": 2.368}, "Zr": {"number": 8.306, "median_distance_angstrom": 2.868}}, "Si": {"Ni": {"number": 0.567, "median_distance_angstrom": 2.368}, "Si": {"number": 0.533, "median_distance_angstrom": 2.55}, "Zr": {"number": 8.189, "median_distance_angstrom": 2.829}}, "Zr": {"N": {"number": 1.487, "median_distance_angstrom": 2.274}, "Ni": {"number": 0.791, "median_distance_angstrom": 2.868}, "Si": {"number": 1.95, "median_distance_angstrom": 2.829}, "Zr": {"number": 10.831, "median_distance_angstrom": 3.308}}}, "notes_on_the_results": {"remarks": ["Cell 2 gave no elastic constants. An atom moved by over 0.15 Å under a strain of 1%, which doesn't count as elastic.", "Cell 5 gave no elastic constants. An atom moved by over 0.15 Å under a strain of 1%, which doesn't count as elastic.", "Cell 6 gave no elastic constants. An atom moved by over 0.15 Å under a strain of 1%, which doesn't count as elastic.", "The quench from a hot melt sets whether silicon bonds to nitrogen, and can leave far too few such bonds. Si–N is the preferred bond in real sputtered W–Si–N films (Louro et al., Surf. Coat. Technol. 142, 964, 2001). In a test with two cells for each case, glasses whose melts were steered towards Si–N bonds relaxed in r²SCAN to 0.06 and 0.10 eV per atom below unsteered ones for two W–Si–N alloys, but to 0.06 above for Ta₅₀Si₂₀N₃₀. Their densities were under 2% lower, and their Young's moduli within about 5%, though one alloy that was steered half as hard came out 18% softer."]}, "run_times": ["tight r²SCAN relaxation in our DFT code, 6 runs (100 atoms): 36 to 119 s each on 16 vCPUs (AMD EPYC, Intel Xeon).", "r²SCAN relaxations in our DFT code at a strain of each sign, 23 runs (100 atoms): 64 to 164 s each on 16 vCPUs (AMD EPYC, Intel Xeon)."]}